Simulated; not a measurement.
{"formula": "Sr4AgF10", "space_group": "R-3m", "property": "surface energy and band edges", "of": {"face": "(0 1 -1 8)", "terminations": ["F, with F at 0.38 Å and Sr at 0.58 Å beneath it as cut", "F, with Sr at 0.60 Å beneath it as cut"]}, "method": {"name": "r²SCAN on a slab, with HSE06 for the band edges that are marked so", "program": "dft", "known_error": "Magnets with a gap are untested, and on ten faces of other crystals ionisation energies were on average 0.8 eV too low in r²SCAN and 0.4 eV off in HSE06, and up to 1.7 and 1.1 too low."}, "notes": ["The slab was started in the crystal's magnetic order, and no other was tried at the face.", "The moments are sizes, for each element's outermost atoms, however deep those lie. Each is within a sphere whose radius is about 0.4 of its atom's shortest bond, so a change in that bond at the face changes the value by that alone.", "The cut isn't flat, but goes round some atoms.", "The cut breaks 13.1 Sr–F (2.51 to 2.52 Å) and 2.6 Ag–F (2.45 Å) bonds per nm², for the two new faces together.", "The slab's two sides differ, so its energy and stress are their means, and any pair of numbers is in the order of the terminations.", "The slab's atoms weren't shaken in DFT, so any distortion that orders the orbitals at the face may have been missed. In our tests with a U on six faces whose ions have a choice of orbitals, shaking lowered two surface energies, by 12 and 23%.", "The slab is bare and stoichiometric. A learned potential (PET-OMat) chose its cut and starting positions, from which r²SCAN relaxed it, with its middle held. A reconstruction may have been missed.", "The remaining notes are on the crystal's structure and ground state.", "r²SCAN can choose the wrong magnetic order, or give one to a crystal that really has none."], "caution": "Some of these results are doubtful; see the notes after them.", "values": {"mean_surface_energy_J_per_m2": 0.45, "ionisation_energy_eV": [5.99, 5.85], "electron_affinity_eV": [5.84, 5.7], "ionisation_energy_hse06_eV": [7.12, 7.14], "electron_affinity_hse06_eV": [5.19, 5.2], "mean_tensile_surface_stress_averaged_over_directions_N_per_m": 1.1, "outer_atoms_move_out_from_slab_middle_A": [{"F": 0.09}, {"F": -0.05}], "moment_within_spheres_of_topmost_atoms_μB": [{"Ag": 0.55}, {"Ag": 0.57}], "their_moment_within_spheres_in_the_crystal_μB": [{"Ag": 0.61}, {"Ag": 0.61}]}, "structure": {"cell": {"a": 4.109, "c": 47.955}, "sites": [["Ag", "3a", 0, 0, 0], ["Sr", "6c", 0, 0, 0.2014], ["Sr", "6c", 0, 0, 0.3954], ["F", "6c", 0, 0, 0.0443], ["F", "6c", 0, 0, 0.1492], ["F", "6c", 0, 0, 0.2538], ["F", "6c", 0, 0, 0.3462], ["F", "6c", 0, 0, 0.4481]], "relaxed_in": "r²SCAN", "starting_structure": "a calculated one from the Alexandria database", "slab": {"atoms": 90, "thickness_A": 18.4, "surface_cell": {"a": 4.11, "b": 18.59, "gamma": 90.0}}}, "ground_state": {"method": "r²SCAN", "program": "dft", "energy_above_hull_meV_per_atom": 47, "magnetic_order": "ferromagnetic", "kind_of_order_is_decided_in_this_method": false}, "notes_on_the_results": {"notes": ["Relaxed in a learned potential, the crystal itself gains a little by distorting, which may have lowered this surface energy by up to 0.05 J/m².", "Another cut of this face, which the learned potential puts about as low or lower, wasn't calculated to the end or failed a check.", "The remaining notes are on the crystal's structure and ground state.", "The magnetic order is undecided, since the lowest states are too close to rank with confidence.", "Without a U, the gap in r²SCAN of a compound with moments on an open d shell can be several times too narrow."]}, "run_times": {"this_property": ["The learned potential PET-OMat, first guess at the structure, which DFT may not use (15 atoms): 12 s on 4 vCPUs (AMD EPYC).", "The learned potential PET-OMat, screening and relaxations of candidate slabs, 5 runs: from 73 s (at most 96 atoms, 1 face) to 6.9 min (at most 96 atoms, 13 faces) on 16 vCPUs (AMD EPYC), summing to 16 min.", "r²SCAN relaxation in a fixed cell, 10 runs (spin-polarised, cell with vacuum): from 78 s (60 atoms, 12 k-points, 6 steps) to 27 min (90 atoms, 27 k-points, 17 steps) on 16 vCPUs, summing to 66 min.", "r²SCAN single point, 15 runs (spin-polarised): from 17 s (15 atoms, 154 k-points) to 23 min (90 atoms, 56 k-points, cell with vacuum) on 16 vCPUs, summing to 76 min.", "r²SCAN single point (15 atoms, 154 k-points, spin-polarised): 70 s on 4 vCPUs (Intel Xeon).", "r²SCAN single point with band energies, 2 runs (90 atoms, spin-polarised, cell with vacuum): 4.2 min (14 k-points, bands at 24 k-points) and 13 min (42 k-points, bands at 15 k-points) on 16 vCPUs (AMD EPYC).", "r²SCAN single point with band energies, 2 runs (15 atoms, bands at 1 k-point, spin-polarised): 17 s (49 k-points) and 21 s (100 k-points) on 4 vCPUs (Intel Xeon).", "HSE06 single point with band energies (15 atoms, 49 k-points, bands at 2 k-points, spin-polarised): 33 s on 16 vCPUs (AMD EPYC).", "HSE06 single point, 2 runs (60 atoms, spin-polarised, cell with vacuum): 5.5 min (4 k-points) and 8.3 min (10 k-points) on 16 vCPUs.", "Together these used 51 vCPU-hours.", "These runs were for 4 cuts of its faces together."]}}